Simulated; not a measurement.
{"formula": "Pd3PtAg3", "space_group": "R-3", "property": "orbital make-up of the electronic states", "method": {"name": "r²SCAN, with Löwdin's projections of the states", "program": "our DFT code", "known_error": "In our tests on 61 crystals, our DFT code and VASP agreed within 0.05 eV on a centre and 1 point on a share nine times in ten, but another choice of orbitals often changes a share by 10 to 60% of itself, and typically moves a centre by 0.1 eV, or by 0.3 for an early metal's d and 0.7 for a metal's p."}, "notes": ["Our DFT code projects the states on free atoms' orbitals, made orthogonal by Löwdin's method, and our own script averages over energy, so counts and shares are approximate.", "A shell's centre is the mean energy of the middle 80% of its filled states, over all its element's atoms, and its marks are the means around their 10% and 90% points. Its count includes its share of the bonds, so a formally empty shell has one too.", "Energies are from the Fermi level, and states are counted down to −12 eV. A shell may have gaps between its marks, so its centre is a mean and needn't be a level. Weight in a distant band can pull a mark far out, and the centre too.", "Densities of states are of both spins, and are converged to about 5%, except beside narrow peaks and in dips. Those at the Fermi level are averaged over about 0.1 eV, so beside a steep edge they take in its tail.", "The rest of the states lies in shells that aren't named, such as most elements' outer s, or in no orbital, as between the atoms. Most metals' empty p shells aren't projected on, so their neighbours' counts and shares take in part of that weight.", "These states are calculated without spin–orbit coupling, which would split Pt 5d."], "structure": {"cell": {"a": 7.461, "c": 13.835}, "sites": [["Pd", "18f", 0.0529, 0.238, 0.4161], ["Pt", "6c", 0, 0, 0.2546], ["Ag", "18f", 0.0459, 0.2382, 0.9152]], "relaxed_in": "r²SCAN", "starting_structure": "a calculated one from the Alexandria database"}, "values": {"filled_shells": {"Pd 4d": {"electrons_per_atom": 9.4, "centre_eV": -2.16, "lower_mark_eV": -4.5, "upper_mark_eV": -0.5}, "Pt 5d": {"electrons_per_atom": 9.2, "centre_eV": -2.36, "lower_mark_eV": -4.9, "upper_mark_eV": -0.4}, "Ag 4d": {"electrons_per_atom": 9.8, "centre_eV": -4.29, "lower_mark_eV": -5.6, "upper_mark_eV": -2.2}}, "states_at_the_fermi_level_per_eV_per_atom": 0.69, "mean_states_per_eV_per_atom_in_ranges_from_the_fermi_level": {"−1.5 to 0 eV": 1.44, "−0.3 to 0 eV": 1.22, "0 to 0.3 eV": 0.45, "0 to 1.5 eV": 0.3}, "shares_at_the_fermi_level_percent": {"Pd 4d": 60, "Pt 5d": 23, "Ag 4d": 5, "the rest": 12}, "states_at_the_fermi_level_per_eV_per_atom_of_its_element": {"Pd 4d": 0.97, "Pt 5d": 1.13, "Ag 4d": 0.081}}, "ground_state": {"method": "r²SCAN", "program": "our DFT code", "energy_above_hull_meV_per_atom": 35, "magnetic_order": "none"}, "notes_on_the_results": {"notes": ["Within 1.5 eV of the Fermi level the density of states, per eV and atom and averaged over about 0.1 eV, is highest (1.71) at −0.45 eV. Within 1.5 eV of the Fermi level it is lowest (0.24) at +1.05 eV."]}, "run_times": {"this_property": ["Our DFT code, r²SCAN single point with density of states (14 atoms, 6×6×6 k-mesh, 11×11×11 k-mesh for the density of states): 71 s on 16 vCPUs (Intel Xeon)."]}}